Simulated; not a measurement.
{"formula": "LaFeBC", "space_group": "P4/nmm", "property": "magnetocrystalline anisotropy and orbital moments", "method": {"name": "r²SCAN with spin–orbit coupling, in the projected form, by second variation, summed by tetrahedra", "program": "dft", "known_error": "On 20 ferromagnetic metals in our tests, given their measured structures and orders, it had the measured easy direction for 16 and the anisotropy constant within a factor of two for 10, but another order can reverse its sign. r²SCAN has no unique form for spins that can tilt. On 60 random magnets with small cells, in the DFT code but with smearing, older PAW data and coarser k-meshes, the spin–orbit part in its multicollinear form, which we trust less, differed from the projected form's by a median of 21%, and had the other sign for 6. In the projected form, second variation came within 10% of self-consistent runs for 56 of the 58 of those that had both."}, "notes": ["The anisotropy is for 0 K, and includes the dipolar energy. We haven't tested the orbital moments against measurements.", "The remaining notes are on the crystal's structure and ground state.", "r²SCAN puts the magnetic metals Cr, Fe and Co too low in energy beside many of their compounds, so one that has been made can seem unstable, most of all where that element is among its competing phases.", "r²SCAN can give a metal moments that are too large, or that the real one lacks, and can choose the wrong order."], "values": {"anisotropy_constant_MJ_per_m3": 0.1, "anisotropy_energy_meV_per_magnetic_atom": 0.037, "easy_axis": "c", "direction_is_clear_of_the_k_point_error": true, "orbital_moments_μB": {"spins along c": {"La": -0.001, "Fe": 0.067}, "spins along a": {"La": -0.007, "Fe": 0.06}}}, "structure": {"origin_choice": 2, "cell": {"a": 3.787, "c": 8.133}, "sites": [["La", "2c", 0.25, 0.25, 0.3317], ["Fe", "2a", 0.75, 0.25, 0], ["B", "2c", 0.25, 0.25, 0.8436], ["C", "2c", 0.25, 0.25, 0.6618]], "relaxed_in": "r²SCAN", "starting_structure": "a guess, made by putting other elements into a known structure and scaling its cell"}, "ground_state": {"method": "r²SCAN", "program": "dft", "energy_above_hull_meV_per_atom": 180, "magnetic_order": "antiferromagnetic"}, "notes_on_the_results": {"notes": ["In the calculated order, spins are parallel out to 8.03 Å, and opposed in all of the Fe–Fe pairs at 8.13 Å and in none at 8.47 Å. The real crystal's pattern can be another.", "Spin–orbit coupling is added to the collinear state by second variation. In r²SCAN the spin moments within atomic spheres are La ±0.04, Fe ±2.68, B ±0.04 μB.", "The easy axis is c. Spins at right angles to it, along a, cost 0.0366 meV per magnetic atom more, so K = 0.101 MJ/m³, to within about 0.010 from the k-points and how they are summed.", "In meV per magnetic atom, the energy along a less that along c is made of +0.157 from spin–orbit coupling in second variation with smearing, +0.008 from removing the smearing and −0.127 from the dipolar fields between the atoms (without a sample's shape). Half the change in each element's spin–orbit energy is La −0.058, Fe +0.215, B −0.001, C −0.001. That splits what two elements cause together equally between them, and would add up to the first part if second order were exact.", "Orbital moments are means over a site's atoms, projected on orthogonalised (Löwdin) atomic orbitals, in second variation, and positive where parallel to the atom's spin.", "The dipolar part is summed over the spin density of the run without spin–orbit coupling. It leaves out each atom's field on itself, taking an atom to be all the points that lie nearest to it. With touching spheres as the atoms, it would be −0.123 meV per magnetic atom, in place of −0.127.", "In its projected form, r²SCAN sees the spin density only along the direction that is being tested, so a tilt of the spins away from that direction has no exchange field.", "The finest k-mesh has 1,600 points. The directions' energies are summed on it by tetrahedra, which have no smearing but converge more slowly with the k-mesh. The density, the spin and orbital moments and the elements' shares have a Gaussian smearing of 0.1 eV. The PAW data and the cutoff, of 561 eV, are the defaults of the DFT code."]}, "run_times": {"this_property": ["r²SCAN single point (16 atoms, 200 k-points, spin-polarised): 31 s on 4 vCPUs (Intel Xeon).", "NumPy and SciPy, dipolar sum over the spin density: 10 s on 4 vCPUs (Intel Xeon).", "r²SCAN single point with force-theorem magnetic anisotropy, continued from the converged state (16 atoms, 200 k-points, 1,600-point k-mesh for the non-self-consistent bands, spin-polarised): 6.5 min on 4 vCPUs (Intel Xeon).", "Together these used 29 vCPU-minutes."]}}